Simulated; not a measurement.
{"series": "AlH(CH3)F*, on the clean faces of conductors", "what_changes": "the face", "about": "These values are gathered from the members' own records, and the series may have further members that aren't given here. A pair of members is compared in the methods that have both. The methods disagree on it if two put it in opposite orders, each by more than any stated margin, and it's otherwise too close to tell if one is within that margin. Signs are counted likewise. A percentage is null where the mean size is within the margin. Agreement between methods doesn't show that they're right.", "quantities": [{"quantity": "the energy of AlH(CH3)F(g) → AlH(CH3)F*, in eV", "methods_and_checks": ["Plane-wave PAW DFT. rev-vdW-DF2 made the structures and vibrations, from starts that learned potentials proposed, and r²SCAN+rVV10, optB88-vdW and RPBE are single points on those structures. optB88-vdW is close kin to rev-vdW-DF2, so their agreement shows little, and RPBE has no dispersion, so it binds large fragments too weakly. A star marks what is adsorbed. Each fragment is alone in its cell on a clean face, where a film that grows is crowded and rough. Energies are electronic, with no zero-point energy unless they say so. Against 9 binding energies of H, O and small molecules on Ru, Rh and Ir, derived from measurements, the mean absolute error was 0.33 eV (29% of the mean size) in rev-vdW-DF2, 0.49 (43%) in r²SCAN+rVV10, 0.33 (29%) in optB88-vdW and 0.29 (25%) in RPBE. In rev-vdW-DF2, all of them were too strong. RPBE's error is mostly that of NH₃ and two alkanes, which it binds too weakly or not at all. In rev-vdW-DF2, 7 differences between them of over 0.2 eV (0.61 on average) were 25% off, and 100% had the right sign. So rev-vdW-DF2 missed our pass mark (0.2 eV and 25%, with differences under 50% off and 85% right in sign). Trends between faces are barely tested. No measured case had a halogen, a precursor or a large ligand, or was on Mo or a compound. In all 26 whole reactions that were checked against tabulated enthalpies (of metal halides, carbonyls and RuO₄), all four methods put the way from the gaseous precursor to the film too far uphill, by a mean 1.6 to 1.9 eV a molecule (47% to 57% of the mean size). Their spread doesn't show this error, and how it's shared among the steps is unknown."], "members": [{"member": "Al₃Ta(110)", "rev-vdW-DF2": -2.02, "r²SCAN+rVV10": -2.32, "optB88-vdW": -2.0, "RPBE": -1.45}, {"member": "IrAl(110)", "note": "It is 1.16 eV higher in rev-vdW-DF2 in the lowest pose found with no bond past the usual limit.", "rev-vdW-DF2": -3.16, "r²SCAN+rVV10": -3.62, "optB88-vdW": -3.09, "RPBE": -2.51}, {"member": "RhAl(110)", "rev-vdW-DF2": -2.72, "r²SCAN+rVV10": -3.1, "optB88-vdW": -2.66, "RPBE": -2.05}, {"member": "RuAl(100)", "rev-vdW-DF2": -2.35, "r²SCAN+rVV10": -2.64, "optB88-vdW": -2.37, "RPBE": -1.77}, {"member": "RuAl(110)", "note": "In DFT 2 of its 5 starts didn't stay whole, and the lowest of those became AlHF* + CH3*, so this minimum may be a high and short-lived one, whose energy is no guide to how strongly the face binds it.", "rev-vdW-DF2": -2.78, "r²SCAN+rVV10": -3.13, "optB88-vdW": -2.72, "RPBE": -2.08}, {"member": "γ-TiAl(110)", "rev-vdW-DF2": -1.86, "r²SCAN+rVV10": -2.13, "optB88-vdW": -1.81, "RPBE": -1.25}], "agreement": {"margin": 0.05, "all methods but RPBE": {"on_each_member's_sign": {"agree": 6, "disagree": 0}, "on_each_pair's_order": {"agree": 14, "disagree": 0, "too_close_to_tell": 1}}, "all methods": {"on_each_member's_sign": {"agree": 6, "disagree": 0}, "on_each_pair's_order": {"agree": 14, "disagree": 0, "too_close_to_tell": 1}}, "r²SCAN+rVV10 against rev-vdW-DF2": {"on_each_member's_sign": {"agree": 6, "disagree": 0}, "on_each_pair's_order": {"agree": 14, "disagree": 0, "too_close_to_tell": 1}, "mean_difference": -0.342, "mean_absolute_difference_as_percent_of_the_mean_size": 13.8, "mean_absolute_difference_in_changes_between_members_as_percent_of_their_mean_size": 13.9}, "optB88-vdW against rev-vdW-DF2": {"on_each_member's_sign": {"agree": 6, "disagree": 0}, "on_each_pair's_order": {"agree": 15, "disagree": 0}, "mean_difference": 0.04, "mean_absolute_difference_as_percent_of_the_mean_size": 1.9, "mean_absolute_difference_in_changes_between_members_as_percent_of_their_mean_size": 6.3}, "RPBE against rev-vdW-DF2": {"on_each_member's_sign": {"agree": 6, "disagree": 0}, "on_each_pair's_order": {"agree": 14, "disagree": 0, "too_close_to_tell": 1}, "mean_difference": 0.63, "mean_absolute_difference_as_percent_of_the_mean_size": 25.4, "mean_absolute_difference_in_changes_between_members_as_percent_of_their_mean_size": 10.5}}}]}